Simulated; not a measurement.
{"property": "binding energies and charge levels of a defect pair", "host": "β-Ga₂O₃", "formula": "Ga2O3", "space_group": "C2/m", "defect": "Ge on a site of Ga next to an interstitial O", "symbol": "Ge_Ga–O_i", "method": "The defects' values and the gaps are calculated by DFT, and not measured. The main ones are the hybrid HSE06's, with PBE0's and r²SCAN's beside them where those were obtained. The program is the DFT code, a plane-wave PAW code, at 420 eV, with one mean-value k-point in each supercell. In every functional the cell is held at r²SCAN's lattice, and the host's sites and the distances between them are r²SCAN's. At each charge r²SCAN relaxed many starts in the small cell (sites, bonds made or broken, spins and random moves), and the best of those in the main cell. HSE06 then relaxed the best few at the charges that might be stable, with further starts where a carrier might settle on one atom. PBE0, whose gap is wider, relaxed HSE06's lowest states again. Charged cells have Kumagai and Oba's correction (Phys. Rev. B 89, 195205), by our own code, with the static permittivity. Band edges are the perfect crystal's in the same functional, a hybrid's from a coarse mesh plus r²SCAN's change to a fine one, and they aren't shifted to the measured gap. As a check of the size, r²SCAN's lowest structures were relaxed again in the large cell. There is no spin–orbit coupling, dispersion term or vibrational energy. Each run's spin is collinear and fixed. Open shells with no net spin were tried only on dangling bonds in a covalent crystal, or where some moments had turned over by themselves. Holes on separate anions were mostly tried only with parallel spins, so their net spin is undecided.", "known_error": "Against 60 measured levels of pairs, most of them in Si and none a deep one in an oxide, this method's HSE06 missed by 0.09 eV on average and by at most 0.42, so close levels or spins may be in the wrong order, and 14 of the 60 came out metastable or at or beyond a band's edge. Against 18 measured binding energies HSE06 missed by 0.21 eV on average and by at most 0.74, nearly always binding too strongly. Other functionals' values weren't checked against measurements. Levels in wide-gap oxides and nitrides are probably less sure, since they move with the share of exact exchange. The large cell moved about 95% of r²SCAN's levels and bindings by 0.09 eV or less, though it tends to move a layered host's further. Searching 61 defects again, with three times the random moves, found a lower state in HSE06 for 5 of them, by 0.2 to 0.5 eV, and at 7 of 183 stable charges.", "definitions": "The two parts are nearest neighbours of their kinds of site, and an interstitial lies beside its partner or on an atom beside it. A binding energy is the separate parts' energy less the pair's, so it's positive where they attract. At a fixed charge the parts share it in the cheapest way that their counted states allow, which may leave a hole (h⁺) or an electron (e⁻) to the crystal. At a given Fermi level each has its own stable charge, and electrons come and go at that level. A neutral defect is the lowest of its neutral state and its charged ones with their carriers given to the crystal, at the band's edge or self-trapped. Each charge has the lowest sites, shape and spin that were found for it, so a level may join states on unlike sites. Levels are thermodynamic. Stable charges, structures and unlabelled values are HSE06's. A level at or just beyond an edge is of a localised state, and may lie inside the real gap, above all where HSE06's is too narrow. Another functional's values are for the same charges, from its own valence band, and may lie outside its own gap. They're left out where no such state was obtained in it, or its lowest isn't counted. A state isn't counted if a carrier has over 30% of its weight spread on the far half of the atoms, so shallow, hydrogen-like levels are missing, and such a donor or acceptor shows as charged across the gap. Nor is one in which the host breaks down at an extreme charge, by joining its anions with more holes than the parts bring or by further atoms leaving their sites, though most that have a milder charge's shape do count, as do most pairs with v_O at +2. Such states weren't searched in full. A state's energy is its cell's less the perfect cell's, with its electrons exchanged at the valence band's top and no reservoir for its atoms. Its nearest atoms are in Å from its middle. An atom's moment is the spin in its share of the cell, which can be a neighbour's dangling bond's. A small v is a vacancy.", "notes_with_values_in_HSE06_unless_they_name_another_method": ["Some of these results are doubtful; see the notes after them."], "band_gap_eV": {"HSE06": 4.18, "PBE0": 4.9, "r2SCAN": 3.03}, "binding_energies": {"at_fixed_charge": [{"reaction": "Ge_Ga(+1) + O_i(+1) → Ge_Ga–O_i(+2)", "binding_eV": {"HSE06": -0.61, "PBE0": -0.61, "r2SCAN": -0.56}}, {"reaction": "Ge_Ga(+1) + O_i(0) → Ge_Ga–O_i(+1)", "binding_eV": {"HSE06": -0.01, "PBE0": -0.02, "r2SCAN": -0.04, "r2SCAN_in_the_large_cell": -0.03}}, {"reaction": "Ge_Ga(+1) + O_i(-2) → Ge_Ga–O_i(-1)", "binding_eV": {"HSE06": 1.2, "PBE0": 1.21, "r2SCAN": 1.16, "r2SCAN_in_the_large_cell": 1.16}}], "by_fermi_level_in_HSE06": [{"fermi_level": "the host's own trapped hole's", "reaction": "Ge_Ga(+1) + O_i(+1) → Ge_Ga–O_i(+2)", "binding_eV": {"HSE06": -0.61}}, {"fermi_level": "mid-gap", "reaction": "Ge_Ga(+1) + O_i(0) → Ge_Ga–O_i(+1)", "binding_eV": {"HSE06": -0.01}}, {"fermi_level": "the conduction band's bottom", "reaction": "Ge_Ga(+1) + O_i(-2) → Ge_Ga–O_i(-1)", "binding_eV": {"HSE06": 1.2}}], "between_neutral_defects_in_HSE06": {"binding_eV": {"HSE06": 1.21}, "with_their_carriers_in_the_crystal": ["Ge_Ga(+1)"]}}, "stable_charges_in_HSE06": [2, 1, -1], "charge_transition_levels": [{"transition": "(+2/+1)", "above_valence_band_eV": {"HSE06": 0.85, "PBE0": 1.24, "r2SCAN": 0.12}, "below_conduction_band_in_HSE06_eV": 3.33}, {"transition": "(+1/-1)", "above_valence_band_eV": {"HSE06": 2.68, "PBE0": 3.08, "r2SCAN": 1.75, "r2SCAN_in_the_large_cell": 1.75}, "below_conduction_band_in_HSE06_eV": 1.5}], "levels_of_metastable_charges_between": [{"transition": "(+1/0)", "above_valence_band_eV": {"HSE06": 2.97, "r2SCAN": 1.83}, "below_conduction_band_in_HSE06_eV": 1.22}, {"transition": "(0/-1)", "above_valence_band_eV": {"HSE06": 2.4, "r2SCAN": 1.66}, "below_conduction_band_in_HSE06_eV": 1.78}], "parts_alone": {"Ge_Ga": {"stable_charges_in_HSE06": [1], "charge_transition_levels": []}, "O_i": {"stable_charges_in_HSE06": [1, 0, -2], "charge_transition_levels": [{"transition": "(+1/0)", "above_valence_band_eV": {"HSE06": 1.45, "PBE0": 1.84, "r2SCAN": 0.64, "r2SCAN_in_the_large_cell": 0.65}, "below_conduction_band_in_HSE06_eV": 2.73}, {"transition": "(0/-2)", "above_valence_band_eV": {"HSE06": 3.29, "PBE0": 3.69, "r2SCAN": 2.34, "r2SCAN_in_the_large_cell": 2.34}, "below_conduction_band_in_HSE06_eV": 0.89}], "levels_of_metastable_charges_between": [{"transition": "(0/-1)", "above_valence_band_eV": {"HSE06": 3.55, "PBE0": 3.94, "r2SCAN": 2.43, "r2SCAN_in_the_large_cell": 2.43}, "below_conduction_band_in_HSE06_eV": 0.64}, {"transition": "(-1/-2)", "above_valence_band_eV": {"HSE06": 3.04, "PBE0": 3.43, "r2SCAN": 2.25, "r2SCAN_in_the_large_cell": 2.26}, "below_conduction_band_in_HSE06_eV": 1.15}]}}, "states": [{"method": "HSE06", "charge": 2, "stable_for_fermi_levels_eV": [0.0, 0.85], "net_spin_μB": 1, "structure": "One Ge lies on a 4-fold site of Ga, with 4 O at 1.76 to 1.79 Å. One O lies between the sites, with 1 O at 1.33 Å. Those two atoms are 2.53 Å apart. Its largest moments, in μB, are 0.63 on O and 0.22 on O.", "energy_eV": {"HSE06": -1077.631}, "of_which_Kumagai_Oba_correction_eV": 0.717, "nearest_atoms": ["Ge 0.88 0.78 0.47", "O -0.88 -0.78 -0.47", "O -2.18 -0.77 -0.17", "O 0.57 0.83 -1.26", "O 1.81 -0.69 0.76", "O 1.82 2.24 0.78", "O -0.44 0.77 1.68", "O 0.57 -2.31 -1.33", "Ga -2.61 -0.75 -2.16", "Ga 0.85 -2.28 0.48", "Ga 0.82 -0.78 -2.52"], "next_state_found": {"method": "HSE06", "higher_by_eV": {"HSE06": 0.07}, "net_spin_μB": 1, "structure": "One Ge lies on a 6-fold site of Ga, with 6 O at 1.83 to 1.95 Å. One O lies 0.80 Å from a 3-fold site of O, with 1 O at 1.29 Å and 1 Ge at 1.95 Å. Those two atoms are 1.95 Å apart. Its largest moments, in μB, are 0.47 on O and 0.45 on O."}}, {"method": "HSE06", "charge": 1, "stable_for_fermi_levels_eV": [0.85, 2.68], "net_spin_μB": 0, "structure": "One Ge lies on a 6-fold site of Ga, with 6 O at 1.83 to 1.97 Å. One O lies 0.83 Å from a 3-fold site of O, with 1 O at 1.40 Å and 1 Ge at 1.83 Å. Those two atoms are 1.83 Å apart.", "energy_eV": {"HSE06": -1076.777}, "of_which_Kumagai_Oba_correction_eV": 0.213, "nearest_atoms": ["O -0.42 -0.51 0.64", "Ge 0.42 0.51 -0.64", "O 0.32 -1.65 0.97", "O 0.63 1.84 -1.93", "O 2.23 0.35 -0.16", "O 0.14 1.94 0.58", "O 0.60 -1.05 -1.82", "O -1.46 0.50 -1.24", "Ga 0.70 -1.25 2.76", "Ga -2.77 0.37 0.14", "O -2.45 0.39 1.94"], "next_state_found": {"method": "HSE06", "higher_by_eV": {"HSE06": 0.07}, "net_spin_μB": 0, "structure": "One Ge lies 0.31 Å from a 4-fold site of Ga, with 4 O at 1.74 to 1.77 Å. One O lies 0.91 Å from a 3-fold site of O, with 1 O at 1.41 Å and 1 Ge at 1.77 Å. Those two atoms are 1.77 Å apart."}}, {"method": "HSE06", "charge": 0, "stable_for_fermi_levels_eV": null, "net_spin_μB": 1, "structure": "One Ge lies on a 4-fold site of Ga, with 5 O at 1.79 to 1.88 Å. One O lies between the sites, with 1 Ge at 1.88 Å, 2 Ga at 1.98 to 2.58 Å and 5 O at 2.00 to 2.53 Å. Those two atoms are 1.88 Å apart. Its largest moments, in μB, are 0.61 on O and 0.33 on O.", "energy_eV": {"HSE06": -1073.812}, "of_which_Kumagai_Oba_correction_eV": 0}, {"method": "HSE06", "charge": -1, "stable_for_fermi_levels_eV": [2.68, 4.18], "net_spin_μB": 0, "structure": "One Ge lies on a 4-fold site of Ga, with 5 O at 1.80 to 1.86 Å. One O lies between the sites, with 1 Ge at 1.80 Å, 2 Ga at 1.91 to 2.02 Å and 4 O at 2.29 to 2.42 Å. Those two atoms are 1.80 Å apart.", "energy_eV": {"HSE06": -1071.409}, "of_which_Kumagai_Oba_correction_eV": 0.074, "nearest_atoms": ["Ge 0.49 0.68 0.33", "O -0.49 -0.68 -0.33", "O 0.45 1.09 -1.44", "O 1.66 -0.65 0.77", "O -0.72 0.87 1.69", "O 1.49 2.20 0.70", "Ga 0.50 -2.16 0.36", "Ga 0.34 -0.74 -2.16", "O 0.35 -2.52 -1.47", "O -2.87 -0.72 -0.08", "O -0.80 -2.27 1.76"], "next_state_found": {"method": "HSE06", "higher_by_eV": {"HSE06": 0.22}, "net_spin_μB": 0, "structure": "One O lies between the sites, with 4 Ga at 1.85 to 2.06 Å and 2 O at 2.28 to 2.36 Å. One O lies between the sites, with 1 Ge at 1.81 Å, 2 Ga at 2.01 to 2.15 Å and 3 O at 2.28 to 2.40 Å. One Ge lies 0.30 Å from a 4-fold site of Ga, with 5 O at 1.81 to 1.88 Å. A 3-fold site of O is empty, 1.02 Å from the O, 1.29 Å from the O and 3.02 Å from the Ge."}}], "search": {"charges_tried": [-3, -2, -1, 0, 1, 2, 3], "r2SCAN_relaxations_in_the_small_cell": 448, "r2SCAN_relaxations_in_the_main_cell": 53, "HSE06_relaxations": 34}, "host_crystal": {"lattice": "relaxed in r²SCAN", "primitive_cell_Å": ["0.0000 3.0389 0.0000", "-1.3883 0.0000 5.6397", "6.1273 -1.5195 0.0024"], "atoms_Å": ["Ga 0.7000 0.0000 1.6630", "Ga 4.0390 1.5195 3.9792", "Ga 3.9246 0.0000 1.0480", "Ga 0.8144 1.5195 4.5941", "O 1.1667 0.0000 3.4363", "O 3.5723 1.5195 2.2059", "O 2.0360 0.0000 0.3591", "O 2.7030 1.5195 5.2830", "O 5.0319 0.0000 4.2674", "O -0.2929 1.5195 1.3748"], "static_permittivity_in_r2SCAN_xx_yy_zz": [10.2, 10.4, 12.2], "supercells": {"small": {"atoms": 80, "nearest_image_Å": 9.5}, "main": {"atoms": 170, "nearest_image_Å": 12.6, "matrix": [[-2, -2, -1], [-4, 1, 0], [1, -1, -2]], "k_point": [0.23, -0.188, -0.083]}, "large": {"atoms": 340, "nearest_image_Å": 16.3}}}, "notes_on_the_results": {"notes_with_values_in_HSE06_unless_they_name_another_method": ["Ge_Ga–O_i(+3) has a state in which atoms of the host have joined or left their sites to take the further holes, which isn't counted. It would lie under the less positive charges for a Fermi level below 0.49 eV.", "O_i(+2) has a state in which atoms of the host have joined or left their sites to take the further holes, which isn't counted. It would lie under the less positive charges for a Fermi level below 0.57 eV.", "In HSE06 the host traps a hole by itself, 0.24 eV from the band's edge, so a further one that a defect holds no more than 0.05 eV deeper isn't counted."]}, "run_times": ["search of many r²SCAN relaxations, four at a time, in the small cell, 12 runs (80 to 81 atoms): 743 to 3,552 s each on 16 vCPUs (AMD EPYC).", "r²SCAN relaxation, in the main cell, 54 runs: 52 to 463 s each on 8 vCPUs (AMD EPYC, Intel Xeon).", "HSE06 band edges, in the primitive cell (10 atoms): 16 s on 32 vCPUs (AMD EPYC).", "r²SCAN band edges, in the primitive cell, 2 runs (10 atoms): 4 to 44 s each on 32 vCPUs (AMD EPYC).", "HSE06 relaxation, in the main cell, 35 runs: 7 to 33 s each on one H100.", "r²SCAN relaxation, in the large cell: 58 s on 32 vCPUs (AMD EPYC).", "r²SCAN relaxation, in the large cell, 4 runs: 6 to 16 s each on one H100.", "PBE0 relaxation, in the main cell, 5 runs: 6 to 11 s each on one H100.", "PBE0 band edges, in the primitive cell (10 atoms): 13 s on 32 vCPUs (AMD EPYC)."]}